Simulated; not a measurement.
{"formula": "LaSb2", "space_group": "P2_1/c", "property": "relaxed structure and formation energy", "method": {"name": "r²SCAN+rVV10", "program": "our DFT code"}, "notes": ["A learned potential took the relaxation's first steps, and DFT finished it. No distortion of lower symmetry was looked for, except any that an order of spins or orbitals brings, so the crystal may be unstable against one.", "The values with spin–orbit coupling rest on a further run, with no atom moved. All the others leave it out.", "The hull is built from a list of measured and predicted phases of these elements, in the same method. Most of those were relaxed by a learned potential and then loosely by DFT, which in a few left the potential's cell as it was.", "A label such as Sb1 counts that element's sites, in the structure's order.", "The formation energy is relative to double hcp La and rhombohedral Sb."], "caution": "Some of these results are doubtful; see the notes after them.", "structure": {"cell": {"a": 4.485, "b": 7.514, "c": 11.512, "beta": 107.67}, "sites": [["La", "4e", 0.0939, 0.1897, 0.3617], ["Sb", "4e", 0.2478, 0.6244, 0.4471], ["Sb", "4e", 0.4575, 0.1332, 0.6773]], "relaxed_in": "r²SCAN+rVV10", "before_relaxation": {"source": "a guess, made by putting other elements into another crystal's structure, and relaxing or resizing it with learned potentials", "space_group": "P2_1/c", "cell": {"a": 4.491, "b": 7.527, "c": 11.633, "beta": 108.73}, "sites": [["La", "4e", 0.0955, 0.1927, 0.36], ["Sb", "4e", 0.2414, 0.6244, 0.4472], ["Sb", "4e", 0.4521, 0.1316, 0.673]]}}, "values": {"formation_energy_eV_per_atom": -1.043, "energy_above_hull_meV_per_atom": 0, "cohesive_energy_eV_per_atom": 4.32, "band_gap_eV": 0.0, "states_at_fermi_level_per_eV_per_atom": 0.03, "unenhanced_sommerfeld_coefficient_mJ_per_K2_per_mol_of_atoms": 0.07, "density_g_per_cm3": 6.87, "volume_Å3_per_atom": 30.8, "magnetic_order": "none", "formation_energy_with_spin_orbit_eV_per_atom": -1.047, "band_gap_with_spin_orbit_eV": 0.0, "states_at_fermi_level_with_spin_orbit_per_eV_per_atom": 0.03, "dimensions_of_bonding": 3, "is_polar": false, "nearest_neighbours_Å": {"Sb–Sb": 2.87, "La–Sb": 3.27}, "neighbours": {"La": "9 Sb at 3.27 to 3.53 Å", "Sb1": "3 Sb (1 at 2.87, 1 at 2.90 and 1 at 3.40 Å, the nearest two 102° apart) and 4 La at 3.35 to 3.45 Å", "Sb2": "1 Sb at 2.87 Å and 5 La at 3.27 to 3.53 Å"}, "lowest_mixture_of_other_formulas": [{"formula": "La2Sb5", "space_group": "P2_1/m", "share_of_atoms": 0.778, "formation_energy_eV_per_atom": -0.894, "structure_is_by_analogy": true}, {"formula": "LaSb", "space_group": "Fm-3m", "share_of_atoms": 0.222, "formation_energy_eV_per_atom": -1.52, "structure_is_from": "the Materials Project"}], "energy_above_that_mixture_meV_per_atom": -10}, "measured": ["Measured on LaSb2 (Cmce): band gap 0 eV (a metal, no gap).", "Measured on LaSb2 (Cmce): formation enthalpy -276 kJ/mol, or -0.954 eV/atom (300 K, direct-reaction isoperibol calorimetry).", "Measured on LaSb2 (Cmce): formation enthalpy -276 kJ/mol (300 K, direct-reaction isoperibol calorimetry)."], "repeats": [{"of": "relaxation and ground state", "report": ["VASP relaxed LaSb₂ again in r²SCAN+rVV10, from our DFT code's structure but with its own starting spins, with VASP's own PAW files and energies of the elements. Our DFT code's values are in brackets.", "It has space group P2_1/c, with a = 4.484 Å (4.485 Å), b = 7.515 Å (7.514 Å), c = 11.502 Å (11.512 Å), β = 107.66° (107.67°), and no atom shifted by more than 0.005 Å within the cell.", "Formation energy: −1.041 eV per atom (−1.043).", "Volume: 30.78 Å³ per atom (30.80).", "Gap: 0.00 eV (0.00)."], "run_times": {"this_calculation": ["The learned potential PET-OMat, finite-difference Hessian to precondition DFT's relaxation (12 atoms): 10 s on 4 vCPUs (Intel Xeon)."]}}], "notes_on_the_results": {"notes": ["The states at the Fermi level are averaged over about 0.1 eV. Its bands overlap so little that this average may be what gives it most of them, so they and the Sommerfeld coefficient are only rough.", "Another structure of this formula, one from the Materials Project in space group Cmce, is level with the crystal, and has nearly the same volume.", "The relaxed crystal is itself among the listed phases, one built by analogy with a form of LaAs₂.", "No moments survive from a start with parallel spins.", "Any gap is under 0.05 eV, as the valence and conduction bands touch or nearly do.", "With spin–orbit coupling it has no gap, as the valence and conduction bands touch. Without it there is none, as they touch.", "Its bands, in r²SCAN+rVV10, touch or overlap only slightly, and that functional can close a real gap."], "on_the_method": {"known_error": "On compounds with a large volume per atom in our tests, it missed measured formation enthalpies by 0.06 eV per atom and volumes by 1.7% on average. Its competing phases and elements may have used any of our builds. Put on one zero, their energies agreed within 0.13 meV per atom in nine of ten, but about one magnetic run in fifty ended in another state."}}, "run_times": {"relaxation_and_ground_state": ["The learned potential PET-MAD, first guess at the structure, which DFT may not use (12 atoms): 15 s on 4 vCPUs (Intel Xeon).", "Our DFT code, r²SCAN+rVV10 single point, 3 runs (12 atoms): from 16 s (36 k-points, light settings) to 29 s (30 k-points, spin-polarised) on 4 vCPUs (Intel Xeon), summing to 72 s.", "Our DFT code, r²SCAN+rVV10 single point, 2 runs (12 atoms): 9 s (112 k-points) and 11 s (128 k-points) on 16 vCPUs (AMD EPYC).", "Our DFT code, r²SCAN+rVV10 relaxation (12 atoms, 48 k-points, 6 steps): 11 s on 16 vCPUs (AMD EPYC).", "Our DFT code, r²SCAN+rVV10 single point with band energies, 4 runs (12 atoms, 72 k-points): from 8 s (bands at 10 k-points) to 15 s (bands at 108 k-points) on 16 vCPUs (AMD EPYC), summing to 47 s.", "Our DFT code, r²SCAN+rVV10 single point with density of states (12 atoms, 48 k-points, 384-point k-mesh for the density of states): 37 s on 16 vCPUs (Intel Xeon).", "Our DFT code, r²SCAN+rVV10+SOC single point with density of states (12 atoms, 48 k-points, 384-point k-mesh for the density of states): 4.8 min on 16 vCPUs (AMD EPYC).", "Our DFT code, r²SCAN+rVV10+SOC single point with band energies (12 atoms, 48 k-points, bands at 15 k-points): 28 s on 16 vCPUs (AMD EPYC).", "Together these used 2.0 vCPU-hours."]}}